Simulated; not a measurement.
{"formula": "La3FeBi", "space_group": "Amm2", "property": "magnetic ground state among collinear orders", "method": {"name": "r²SCAN+rVV10", "program": "dft", "known_error": "On metals of V to Ni other than oxides and halides in our tests, it told rightly whether a magnet has a net moment or is an antiferromagnet in 82 of 96, made strong magnets' net moments 14% too large on average, and gave moments to 13 of 22 that have no magnetic order. Its competing phases and elements may have used any of our builds. Put on one zero, their energies agreed within 0.13 meV per atom in nine of ten, but about one magnetic run in fifty ended in another state."}, "notes": ["The moments are spins alone, and a site's is that within a sphere whose radius is about 0.4 of its atom's shortest bond.", "A label such as La1 counts that element's sites, in the structure's order.", "The values with spin–orbit coupling rest on a further run, with no atom moved and the spins started along c. All the others leave it out.", "r²SCAN puts the magnetic metals Cr, Fe and Co too low in energy beside many of their compounds, so one that has been made can seem unstable, most of all where that element is among its competing phases.", "Plain r²SCAN's moments in the antiferromagnetic metals that we tested were about right where the measured ones are large, but 1 to 2 μB too high where those are about 2 μB or less. Plain r²SCAN also gives moments, small or large, to many metals that have no magnetic order."], "caution": "Some of these results are doubtful; see the notes after them.", "values": {"magnetic_order": "antiferromagnetic", "kind_of_order_is_decided_in_this_method": true, "net_moment_μB_per_formula_unit": 0.0, "site_moments_μB": {"La1": [0.13, -0.13], "La3": [0.14, -0.14], "Fe1": [1.8, -1.8], "Fe2": [2.14, -2.14]}, "with_spin_orbit": {"sizes_of_spin_moments_μB": {"Fe": {"from": 1.8, "to": 2.13}}}, "without_it_on_the_same_k_points": {"sizes_of_spin_moments_μB": {"Fe": {"from": 1.8, "to": 2.13}}}, "list_of_orders": [{"order": "the ground state's order (spins opposed in none of the Fe1–Fe2 pairs at 2.27 Å, all of the Fe1–Fe1 pairs at 4.63 Å, none of the Fe1–Fe2 pairs at 6.43 Å and all at 7.82 Å)", "energy_meV_per_magnetic_atom": -29}, {"order": "spins opposed in none of the Fe1–Fe2 pairs at 2.27 Å, all of the Fe1–Fe1 pairs at 4.63 Å, none of the Fe1–Fe2 pairs at 6.43 Å and none at 7.82 Å", "energy_meV_per_magnetic_atom": -27}, {"order": "spins opposed in none of the Fe1–Fe2 pairs at 2.27 Å, all of the Fe1–Fe1 pairs at 4.63 Å, all of the Fe1–Fe2 pairs at 6.43 Å and half at 7.82 Å", "energy_meV_per_magnetic_atom": -21}, {"order": "parallel spins on Fe1 and Fe2", "energy_meV_per_magnetic_atom": 0}, {"order": "spins opposed in all of the Fe1–Fe2 pairs at 2.27 Å, none of the Fe1–Fe1 pairs at 4.63 Å, all of the Fe1–Fe2 pairs at 6.43 Å and all at 7.82 Å", "energy_meV_per_magnetic_atom": 116}]}, "structure": {"cell": {"a": 4.707, "b": 14.674, "c": 8.675}, "sites": [["La", "2a", 0, 0, 0], ["La", "2b", 0.5, 0, 0.3179], ["La", "4d", 0, 0.2042, 0.3432], ["La", "4e", 0.5, 0.1092, 0.6739], ["Fe", "2a", 0, 0, 0.4056], ["Fe", "2a", 0, 0, 0.6691], ["Bi", "4e", 0.5, 0.174, 0.053]], "relaxed_in": "r²SCAN+rVV10", "starting_structure": "a calculated one from the Alexandria database"}, "ground_state": {"method": "r²SCAN+rVV10", "program": "dft", "energy_above_hull_meV_per_atom": 126}, "notes_on_the_results": {"notes": ["By their coarse meshes of k-points, the list's energies can be several meV off.", "The crystal's relaxation began in space group Pm with 10 atoms in the primitive cell, and ended within 0.03 Å of the higher symmetry of space group Amm2.", "Spins are parallel out to 2.29 Å, and opposed in all of the Fe1–Fe1 pairs at 4.71 Å and in all of the Fe2–Fe2 pairs at 4.71 Å. The spins form alternating (120) layers, 4.0 Å apart.", "This is the lowest state found from 18 collinear starts. The list's distances and energies, per Fe, are from rougher runs with fewer k-points, on the structure relaxed from parallel spins. With the two compared states relaxed and with the full k-points, this state lies 60 meV per Fe below the state whose large Fe spins are parallel. The list leaves out further states, from −1.8 up.", "This order ends lower than in the list, after a relaxation that strains the crystal by up to 2.7% and shifts atoms by up to 0.07 Å."]}}